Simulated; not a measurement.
{"formula": "TiOI", "space_group": "Pmmn", "property": "one free layer's structure and bands, and the energy to peel it off the crystal", "method": {"name": "r²SCAN+U+rVV10 (U = 1.4 eV on Ti), with HSE06 for the gap that is marked so", "program": "dft", "known_error": "Layers with moments or a Hubbard U are all but untested against measurement, and in our tests of r²SCAN+rVV10 on others its exfoliation energies lay within the wide scatter of measurements for three crystals and 35% under the one measurement for a fourth, the gaps of 11 monolayers were on average a fifth narrower than tunnelling spectra give on a substrate (which itself narrows them), and the ionisation energies of three dichalcogenides were within 0.15 eV of the usual values on a substrate, so that with the narrow gaps their affinities came out 0.4 to 0.6 eV too large, while wide-gap BN's ionisation energy was 1.5 eV too small. Those tests were all without HSE06."}, "notes": ["Here k is in the reciprocal vectors of the layer's cell.", "The layer's gap and levels depend on the Hubbard U, and on the program: in our tests on three such layers, two programs' gaps differed by 0.03 to 0.5 eV.", "The layer's other figures leave out spin–orbit coupling.", "The free layer keeps the order of spins that it has within the crystal, and no other was tried.", "The shortest contact between the crystal's layers is I–I.", "The layer was relaxed with about 14 Å of vacuum between its images, keeping its symmetry, and wasn't tested for distortions or unstable vibrations. Its cell is converged to about 0.3% by its stress, with any steps made between relaxations in fixed cells.", "The space group and the ground state are the bulk crystal's, as are the sizes of the errors in the later notes, though their warnings about the method hold for the layer too.", "The remaining notes are on the crystal's structure and ground state.", "r²SCAN+U+rVV10 can choose the wrong magnetic order, or give one to a crystal that really has none.", "A U can give moments to a compound with one d electron that really has none, as it does the metal SrVO₃, and VO₂, whose ions really pair."], "caution": "Some of these results are doubtful; see the notes after them.", "structure": {"free_layer": {"layer_group_in_its_standard_setting": "pmmn", "cell": {"a": 3.717, "b": 3.813, "gamma": 90.0}, "columns": ["element", "x", "y", "height_Å", "moment_within_its_sphere_μB"], "atoms": [["Ti", 0.75, 0.25, -0.89, 0.7], ["Ti", 0.25, 0.75, 0.89, 0.7], ["O", 0.75, 0.75, -0.394, -0.01], ["O", 0.25, 0.25, 0.394, -0.01], ["I", 0.25, 0.25, -2.953, -0.01], ["I", 0.75, 0.75, 2.953, -0.01]], "relaxed_in": "r²SCAN+U+rVV10 (U = 1.4 eV on Ti)"}, "bulk_crystal": {"origin_choice": 2, "cell": {"a": 3.717, "b": 3.813, "c": 9.16}, "sites": [["Ti", "2a", 0.25, 0.25, 0.0971], ["O", "2b", 0.25, 0.75, 0.0431], ["I", "2b", 0.25, 0.75, 0.6776]], "relaxed_in": "r²SCAN+U+rVV10 (U = 1.4 eV on Ti)", "starting_structure": "a calculated one from the Open Quantum Materials Database"}}, "values": {"exfoliation_energy_meV_per_Å2": 16.5, "exfoliation_energy_meV_per_atom": 39, "layer_band_gap_eV": 0.9, "layer_gap_is_direct": false, "layer_least_direct_gap_within_one_spin_eV": 1.1, "layer_valence_top_at": "a point near k = (0.21, 0.15)", "layer_conduction_bottom_at": "Γ", "layer_band_gap_hse06_eV": 1.77, "layer_band_gap_with_spin_orbit_eV": 0.89, "layer_ionisation_energy_eV": 5.61, "layer_electron_affinity_eV": 4.71, "layer_magnetic_order": "ferromagnetic", "layer_net_moment_μB_per_formula_unit": 1.0, "layer_thickness_between_outermost_nuclei_Å": 5.91, "layer_strain_when_freed_percent": 0.0, "layer_spacing_in_the_crystal_Å": 9.16, "shortest_contact_between_layers_Å": 4.2}, "ground_state": {"method": "r²SCAN+U+rVV10", "program": "dft", "energy_above_hull_meV_per_atom": 16, "magnetic_order": "ferromagnetic", "kind_of_order_is_decided_in_this_method": false}, "notes_on_the_results": {"notes": ["Where the edges lie is less sure than the gap, since other valleys may come close.", "In HSE06, by the DFT code, at the same positions and without spin–orbit coupling, the layer's gap is 1.77 eV. The crystal's gap in HSE06 is 1.74 eV.", "In the DFT code's r²SCAN+U+rVV10, the layer's gap is 0.89 eV with spin–orbit coupling and 0.90 eV without. The run with the coupling was started with the spins along the layer's normal.", "Its electrons with a Hubbard U keep the orbitals that they fill in the crystal.", "The remaining notes are on the crystal's structure and ground state.", "The magnetic order is undecided, since the lowest states are too close to rank with confidence.", "The magnetic order is in doubt, since the runs that ranked the orders may have filled the orbitals differently."]}, "run_times": {"this_property": ["r²SCAN+U+rVV10 single point, 3 runs (6 atoms, 288 k-points, spin-polarised): 7 to 18 s each on 16 vCPUs, summing to 37 s.", "r²SCAN+U+rVV10 single point, 2 runs (6 atoms, 72 k-points, spin-polarised, cell with vacuum): 53 to 57 s each on 4 vCPUs (Intel Xeon).", "r²SCAN+U+rVV10 relaxation in a fixed cell, 3 runs (6 atoms, 72 k-points, spin-polarised, cell with vacuum): from 9 s (3 steps) to 53 s (5 steps) on 16 vCPUs, summing to 1.9 min.", "r²SCAN+U+rVV10 single point with band energies, 4 runs (6 atoms, 72 k-points, spin-polarised, cell with vacuum): from 10 s to 49 s (both of those: bands at 140 k-points) on 16 vCPUs, summing to 1.9 min.", "r²SCAN+U+rVV10 single point with band energies, 3 runs (6 atoms, spin-polarised, cell with vacuum): from 33 s (40 k-points, bands at 20 k-points) to 67 s (72 k-points, bands at 15 k-points) on 4 vCPUs (Intel Xeon), summing to 2.3 min.", "HSE06 single point with band energies, 2 runs (6 atoms, spin-polarised): 14 s (64 k-points, bands at 2 k-points) and 19 s (30 k-points, bands at 3 k-points) on 16 vCPUs (AMD EPYC).", "r²SCAN+U+rVV10+SOC single point with band energies (6 atoms, 40 k-points, bands at 20 k-points, cell with vacuum): 14 s on 16 vCPUs (AMD EPYC).", "Together these used 99 vCPU-minutes."]}}